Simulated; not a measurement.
{"formula": "Ra3SiO5", "space_group": "I4/mcm", "property": "spin–orbit splittings at the band edges", "method": {"name": "r²SCAN with spin–orbit coupling", "program": "our DFT code", "known_error": "In our tests on 11 semiconductors with no atom heavier than tellurium, r²SCAN's split-off energies were typically 5% under the measured ones (in Carrier and Wei, arXiv:cond-mat/0403409), while its gaps are usually too narrow, and its spin splittings have had only one test against measurement (Sakano et al., arXiv:1205.3005)."}, "notes": ["The bands, and so the gap, were made self-consistent with spin–orbit coupling, with no atom moved.", "The crystal has an inversion, which with time reversal keeps every level twofold, so no band's spins are split.", "The remaining notes are on the crystal's structure and ground state.", "Nearly all the compounds of Ra from which the hull is built are copies of like elements' compounds, so a missing competing phase is likelier than usual.", "The gap in r²SCAN is typically 20 to 30% too narrow, by our tests.", "With spin–orbit coupling a gap in r²SCAN is usually too narrow, so it needn't be nearer the real one than the gap without."], "caution": "The crystal's structure or ground state is in some doubt; see the notes after the results.", "values": {"r²SCAN_gap_without_the_coupling_eV": 3.85, "r²SCAN_gap_with_the_coupling_eV": 3.75, "valence_top_at": "Γ", "conduction_bottom_at": "Γ", "valence_spin_splitting_meV": 0, "valence_spin_splitting_coefficient_α_eV_Å": 0, "conduction_spin_splitting_meV": 0, "conduction_spin_splitting_coefficient_α_eV_Å": 0}, "structure": {"cell": {"a": 7.53, "c": 11.493}, "sites": [["Ra", "4a", 0, 0, 0.25], ["Ra", "8h", 0.1834, 0.6834, 0], ["Si", "4b", 0, 0.5, 0.25], ["O", "4c", 0, 0, 0], ["O", "16l", 0.1241, 0.6241, 0.3353]], "relaxed_in": "r²SCAN", "starting_structure": "a guess, made by putting other elements into another crystal's structure, with its cell estimated from like compounds, by learned potentials and a fit to DFT's volumes"}, "ground_state": {"method": "r²SCAN", "program": "our DFT code", "energy_above_hull_meV_per_atom": 0, "magnetic_order": "none"}, "notes_on_the_results": {"notes": ["Without the coupling, the valence edge at Γ has three levels within 231 meV. With it, the second pair of levels there lies 202 meV lower than the first, and the third 366 meV lower. The closest fit to one threefold level has a split-off energy of 204 meV. That doesn't count as a value, since the fit misses one of the levels by 66 meV.", "Without the coupling, the conduction edge isn't a threefold level that lies clear of the other bands, so it gets no split-off energy.", "The remaining notes are on the crystal's structure and ground state.", "Only estimates put some other structures of this formula higher, so one may still be lower. They rest on stored DFT results in VASP's r²SCAN, shifted by a fit to the scale of our DFT code's r²SCAN. Only the shift depends on structures that a learned potential relaxed."]}, "run_times": {"this_property": ["Our DFT code, r²SCAN+SOC single point with band energies (18 atoms, 3×3×3 k-mesh, with a search for the band edges over many further k-points): 2.6 min on 16 vCPUs (AMD EPYC)."]}}